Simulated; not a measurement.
{"material": "amorphous Al₇₈B₁₀Li₇Si₅ oxide", "family": "silicate glasses and oxynitrides", "design": {"base": "Al", "second": "Si", "second_percent": 5, "third": "Li", "third_percent": 7, "fourth": "B", "fourth_percent": 10, "nitrogen": 0}, "nominal_atomic_percent": {"Al": 31.77, "B": 4.07, "Li": 2.85, "O": 59.27, "Si": 2.04}, "method": "The learned potential PET-MAD-S 1.6 cooled 6 melts of about 99 atoms (starting temperature 3300 to 3700 K) at 90 to 100 K/ps, with its pressure corrected to DFT's, to 45% of their starting temperature, and then to 300 K in a few ps. r²SCAN+rVV10 then relaxed each glass's atoms and volume at 0 K. Springs kept the hot anions from pairing. So fast a quench leaves more disorder than a real glass has, and the composition may really crystallise or unmix. VASP then calculated the cells in r²SCAN+rVV10 at one k-point, without spin. A cell counts as relaxed if no force is over 0.15 eV/Å. A learned potential proposes how the ions follow a strain or a field, and directions in which it slides are pinned. That can leave one cell's modulus a fifth too high. The moduli are Voigt's averages, an upper bound. Neighbours are counted within 1.32 times the cation's usual distance to its three nearest anions, and their means are over the cations. The mean bond length averages each kind of bond's median. The formation energy is from the elements' crystals and molecules, whose runs had their own cutoff and k-meshes, with no correction. The electrons' responses are plain r²SCAN's. The spectrum is of independent electrons on a finer mesh, with the empty bands raised by HSE06's shift. Tauc's line is fitted where α is 30,000 to 200,000 per cm, and no gap is given where it ends well below the cells' lowest transitions. The index is at 633 nm, from ε∞ in a finite field, with that spectrum's dispersion.", "check_against_measurements": {"summary": "Against measurements on dense films and bulk glasses of oxides and oxynitrides, this method's mean error, and its root-mean-square error in a change, were: density 1% low and 5% (45 cases); Young's modulus 18% low and 21% (29 cases); index 1% high and 3% (34 cases); dielectric constant κ 3% low and 37% (76 cases); Tauc gap 13% low and 23% (31 cases, and 1 with no value). Over amorphous materials of all sorts, they were 1% high and 2% for 50 bond lengths, and 1% high and 13% for 53 coordination numbers. No formation energy or thermal conductivity was compared.", "properties": {"density": {"bar": "met", "least_change_taken_as_resolved": "12%"}, "Young's modulus": {"bar": "missed, with an error in a change of 21% (23% among films), against a bar of 11% and 64% for predicting no change", "least_change_taken_as_resolved": "26%"}, "refractive index": {"bar": "missed, with an error in a change of 4.1% among films, against a bar of 3.5% and 19% for predicting no change", "least_change_taken_as_resolved": "7%"}, "dielectric constant κ": {"bar": "missed, with an error in a change of 37% (45% among films), against a bar of 15% and 90% for predicting no change", "least_change_taken_as_resolved": "45%"}, "Tauc gap": {"bar": "missed, with an error in a change of 23%, against a bar of 9% and 39% for predicting no change", "least_change_taken_as_resolved": "26%"}, "mean bond length": {"bar": "missed, with an error in a change of 2.7% among films, against a bar of 2% and 22% for predicting no change", "least_change_taken_as_resolved": "4%"}, "mean coordination number": {"bar": "missed, with an error in a change of 13% (15% among films), against a bar of 10% and 69% for predicting no change", "least_change_taken_as_resolved": "17%"}}}, "density_g_per_cm3": {"mean": 2.919, "standard_error": 0.042, "cells": 6}, "youngs_modulus_gpa": {"mean": 131.674, "standard_error": 5.522, "cells": 6}, "refractive_index": {"mean": 1.637, "standard_error": 0.01, "cells": 4}, "static_dielectric_constant": {"mean": 7.904, "standard_error": 0.269, "cells": 4}, "tauc_gap_ev": {"mean": 5.842, "standard_error": 0.047, "cells": 4}, "mean_coordination": {"mean": 4.368, "standard_error": 0.036, "cells": 6}, "mean_bond_length_angstrom": {"mean": 1.781, "standard_error": 0.005, "cells": 6}, "formation_energy_ev_per_atom": {"mean": -3.093, "standard_error": 0.003, "cells": 6}, "reuss_lower_bound_on_youngs_modulus_gpa": 114.476, "neighbours": {"Al": {"O": {"number": 4.545, "median_distance_angstrom": 1.804}}, "B": {"O": {"number": 3.25, "median_distance_angstrom": 1.398}}, "Li": {"O": {"number": 4.176, "median_distance_angstrom": 2.023}}, "O": {"Al": {"number": 2.44, "median_distance_angstrom": 1.804}, "B": {"number": 0.222, "median_distance_angstrom": 1.398}, "Li": {"number": 0.202, "median_distance_angstrom": 2.023}, "Si": {"number": 0.139, "median_distance_angstrom": 1.635}}, "Si": {"O": {"number": 4.083, "median_distance_angstrom": 1.635}}}, "spectrum": {"note": "Near and below the gap it includes the defect states that so fast a quench leaves.", "photon_energy_ev": [4.8, 5.3, 5.8, 6.3, 6.8, 7.3, 7.8, 8.3, 8.8], "epsilon_2": [0.0, 0.0, 0.018, 0.061, 0.151, 0.3, 0.513, 0.708, 0.94]}, "notes_on_the_results": {"remarks": ["HSE06's highest filled and lowest empty levels at Γ, which may be a defect's, lie 5.50, 5.70, 5.69, 5.63 eV apart in the cells. It puts the six levels on each side of the gap 1.15 eV further apart, on average, than r²SCAN does.", "Tauc's line is fitted to the cells' mean r²SCAN spectrum of independent electrons, raised by that much, where α is 30,000 to 200,000 cm⁻¹. α first reaches 10,000 cm⁻¹ at 6.30 eV and 100,000 cm⁻¹ at 7.80 eV.", "The cells' own indices are 1.627, 1.635, 1.619, 1.667, and those cells' mean density is 2.928 g/cm³."]}, "run_times": ["melt and quench on the learned potential PET-MAD-S 1.6 (with VASP's single points, to correct its pressure), 6 runs (98 to 103 atoms): 3,442 to 3,613 s each on 4 vCPUs (Intel Xeon).", "r²SCAN+rVV10 relaxation in VASP, 6 runs (98 to 103 atoms): 218 to 301 s each on 16 vCPUs (AMD EPYC, Intel Xeon).", "r²SCAN response to a field in VASP, 4 runs (98 to 103 atoms): 403 to 810 s each on 16 vCPUs (AMD EPYC, Intel Xeon).", "r²SCAN+rVV10 force constants in VASP, 4 runs (98 to 103 atoms): 568 to 941 s each on 16 vCPUs (AMD EPYC).", "r²SCAN+rVV10 elastic constants in VASP, 6 runs (98 to 103 atoms): 676 to 1,007 s each on 16 vCPUs (AMD EPYC, Intel Xeon).", "HSE06 levels in VASP, 4 runs (98 to 103 atoms): 79 to 141 s each on 16 vCPUs (AMD EPYC, Intel Xeon).", "r²SCAN optical spectrum in VASP, 4 runs (98 to 103 atoms): 390 to 502 s each on 16 vCPUs (AMD EPYC)."]}